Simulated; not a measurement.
{"formula": "Pd3Ag2S", "space_group": "P4_132", "property": "relaxed structure and formation energy", "method": {"name": "r²SCAN", "program": "dft", "known_error": "On alloys and other crystals with few anions or none in our tests, it missed measured formation enthalpies by 0.05 eV per atom and volumes by 1.5% on average. Its competing phases and elements may have used one too. Put on one zero, their energies agreed within 0.13 meV per atom in nine of ten, but about one magnetic run in fifty ended in another state."}, "notes": ["A learned potential took the relaxation's first steps, and DFT finished it. No distortion of lower symmetry was looked for, except any that an order of spins or orbitals brings, so the crystal may be unstable against one.", "The hull is built from a list of measured and predicted phases of these elements, in the same method. Most of those were relaxed by a learned potential and then loosely by DFT, which in a few left the potential's cell as it was.", "In our tests the cohesive energies of 22 transition metals missed by 0.4 eV per atom on average, and a compound carries its elements' errors in proportion.", "The states at the Fermi level are averaged over about 0.1 eV.", "Our list of phases has no other structure of this formula, so none was compared."], "structure": {"cell": {"a": 7.284}, "sites": [["Pd", "12d", 0.125, 0.1946, 0.4446], ["Ag", "8c", 0.0586, 0.0586, 0.0586], ["S", "4a", 0.375, 0.375, 0.375]], "relaxed_in": "r²SCAN", "before_relaxation": {"source": "a calculated one from the Materials Cloud three-dimensional crystals database, as copied in the data set Massive Atomic Diversity", "space_group": "P4_132", "cell": {"a": 7.192}, "sites": [["Pd", "12d", 0.125, 0.1918, 0.4418], ["Ag", "8c", 0.0558, 0.0558, 0.0558], ["S", "4a", 0.375, 0.375, 0.375]]}}, "values": {"formation_energy_eV_per_atom": -0.234, "energy_above_hull_meV_per_atom": 0, "cohesive_energy_eV_per_atom": 3.73, "band_gap_eV": 0.0, "states_at_fermi_level_per_eV_per_atom": 0.39, "unenhanced_sommerfeld_coefficient_mJ_per_K2_per_mol_of_atoms": 0.93, "density_g_per_cm3": 9.75, "volume_Å3_per_atom": 16.1, "magnetic_order": "none", "dimensions_of_bonding": 3, "is_polar": false, "nearest_neighbours_Å": {"Pd–S": 2.3, "Ag–Ag": 2.75}, "neighbours": {"Pd": "2 S at 2.30 Å (151° apart), 6 Ag (2 at 2.97, 2 at 3.02 and 2 at 3.07 Å) and 4 Pd at 3.00 Å", "Ag": "3 Ag at 2.75 Å and 9 Pd (3 at 2.97, 3 at 3.02 and 3 at 3.07 Å)", "S": "6 Pd at 2.30 Å"}, "lowest_mixture_of_other_formulas": [{"formula": "Pd3AgS", "space_group": "Pa-3", "share_of_atoms": 0.667, "formation_energy_eV_per_atom": -0.244, "structure_is_by_analogy": true}, {"formula": "PdAg3", "space_group": "P4/mmm", "share_of_atoms": 0.267, "formation_energy_eV_per_atom": -0.075, "structure_is_by_analogy": true}, {"formula": "PdS", "space_group": "P4_2/m", "share_of_atoms": 0.067, "formation_energy_eV_per_atom": -0.467, "structure_is_from": "the Materials Project"}], "energy_above_that_mixture_meV_per_atom": -20}, "measured": ["Measured on Pd3Ag2S (phase not stated): band gap 0 eV (a metal, no gap).", "Measured: density 9.9 g/cm³ (coldwellite, calculated from X-ray cell)."], "notes_on_the_results": {"notes": ["The formation energy is relative to fcc Pd (ferromagnetic in r²SCAN, unlike the real metal; the moments lower it by about 10 meV per atom), fcc Ag and orthorhombic S₈.", "No lower state came from starting with parallel spins."]}, "run_times": {"relaxation_and_ground_state": ["The learned potential PET-MAD, first guess at the structure, which DFT may not use (24 atoms): 12 s on 4 vCPUs (Intel Xeon).", "r²SCAN single point, 4 runs (24 atoms): from 27 s (5×5×5 k-mesh, light settings) to 2.5 min (5×5×5 k-mesh, spin-polarised, light settings) on 4 vCPUs, summing to 4.5 min.", "r²SCAN single point (24 atoms, 5×5×5 k-mesh, spin-polarised, light settings): 10 s on 16 vCPUs (AMD EPYC).", "r²SCAN relaxation (24 atoms, 5×5×5 k-mesh, 5 steps): 29 s on 16 vCPUs (Intel Xeon).", "r²SCAN single point with band energies (24 atoms, 128 k-points, bands at 51 k-points): 79 s on 4 vCPUs (AMD EPYC 9R45).", "Together these used 34 vCPU-minutes."]}}